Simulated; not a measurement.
{"step": "O–H + H′₂ → O–H′ + HH′", "site": "a dangling bond on O, backed by two Hf", "place": "1.5 Å into the amorphous HfO₂ from interface 2, monolayer MoS₂ over amorphous HfO₂", "stack": "amorphous HfO₂ on monolayer MoS₂", "series": ["the step X–H + H′₂ → X–H′ + HH′ (X is the site's own atom), at the dangling bonds in a stack of amorphous HfO₂ on monolayer MoS₂"], "model": "The clean cell has 198 atoms and is 12.7 × 11.0 Å in the plane. It repeats 6 Å of monolayer MoS₂ and 13 Å of amorphous HfO₂, with no vacuum. The periodic stack alternates unstrained monolayer MoS₂ with amorphous HfO₂, whose outermost O atoms are 11 Å apart, across van der Waals gaps. One S atom has a weak bond of 2.9 Å to an exposed Hf. The oxide's faces have 2.9 hydroxyl groups per nm². The oxide was melted and quenched alone, between flat walls, on the learned potential NEP89, and then annealed on the learned potential PET-MAD, while a restraint kept the film from polarising along the normal. This one was chosen from 8 that r²SCAN+rVV10 relaxed, by their energies, gaps, built-in fields and odd coordinations. r²SCAN+rVV10 aged it by keeping whichever of 252 local disturbances lowered it without ordering the glass further, and relaxed its atoms and its period. It is one model of many possible local structures.", "method": "Plane-wave PAW DFT in our DFT code, with waves that fade out about a cutoff of 510 eV and end at 561, the one k-point (¼, ¼, ¼) and 0.01 eV of Gaussian smearing. A model of springs sketched routes for this step, with its possible partners and the sides from which they meet. PET-MAD and another learned potential followed those, and proposed 2 routes. The meta-GGA r²SCAN took a single point at each one's top, and relaxed the ends of each, with all atoms free in a fixed lattice. It ran a climbing-image nudged elastic band of five inner images on 1 of them. That path dipped under an end, so it was run again from the dip. The screened hybrid HSE06 then relaxed that route's ends and band again. The values in the double range-separated hybrid HISS are single points on HSE06's structures. The values in the GGA RPBE are single points on r²SCAN's structures. In this stack r²SCAN has rVV10 and HSE06 has D3(BJ), and the others have no dispersion. The periodic images of each stage's fitted dipole are removed by this study's own model of layered dielectrics. In the model that corrects for periodic images, the sheet has its bulk crystal's permittivities over one layer's spacing, and a further 0.6 Å of vacuum, with smoothed edges, parts it from the insulator on each side. That width was fitted to the far atoms' potentials in 58 charged states of such stacks with glasses, and in five with h-BN. Every functional's start, top and end were solved with a search for lower electronic states. This is one step at one site of one model, and another mechanism can be lower. The energies have no vibrations, tunnelling or temperature.", "known_errors": "Against 10 measured activation energies of H₂'s reaction with dangling bonds and of the H's loss, with zero-point terms, HSE06 was 0.35 eV off on average (16% of their size). That missed our marks, but beat predicting no change between like cases. The others' mean misses were: HISS 0.36 eV (17%), r²SCAN 0.39 eV (18%). At the Si and Ge of a channel, its barriers counted from H₂ in the gas were on average 0.33 eV too low (21%), and its energies to free an H atom 0.48 eV too high (18%). Some of the measured barriers count from H₂ dissolved in the oxide, which could move that first error by 0.1 eV (6%) either way. Those are all in Si, SiGe, SiC or SiO₂, and no other material's, passivant's or step's energy was checked. In 162 cases drawn at random, a wider search from another seed found a top over 0.1 eV lower in r²SCAN for 11, by up to 1.05 eV (65% of its barrier). In 124 cases, VASP's r²SCAN barrier on the same structures differed by 0.01 eV on average (0.9%).", "notes": ["In HSE06 and r²SCAN an atom over 5 Å away moves by over 0.4 Å between the ends, so the energies may include a change in the stack itself.", "The two paths differ in whether Hf66–H200 and Hf52–O143 change, so some of the functionals' spread may come from that."], "conventions": "The reaction energy is the end's less the start's. Each is this route's own local minimum, with the reactants or the products side by side, and their lowest form can lie well under it. Atoms keep their numbers in the clean stack, but for added ones and the site's own H, which follow those, and z runs across the layers. Each near atom is given in one periodic image, so a bond may cross the cell's edge. An IAO charge is an atom's charge in our DFT code's intrinsic atomic orbitals.", "bonds_in_HSE06": {"broken": ["O109–H199", "H200–H201"], "formed": ["Hf87–H199", "O109–H200", "H199–H201"]}, "barrier_eV": {"HSE06": 1.92, "HISS": 2.13, "r²SCAN": 1.91, "RPBE": 1.84}, "reverse_barrier_eV": {"HSE06": 1.64, "HISS": 1.85, "r²SCAN": 1.61, "RPBE": 1.52}, "reaction_energy_eV": {"HSE06": 0.28, "HISS": 0.28, "r²SCAN": 0.3, "RPBE": 0.32}, "eV over the neutral passivated site alone and H₂ in the gas": {"start": {"HSE06": 0.01, "HISS": 0.19, "r²SCAN": 0.06, "RPBE": 0.58}, "top": {"HSE06": 1.93, "HISS": 2.32, "r²SCAN": 1.96, "RPBE": 2.42}, "end": {"HSE06": 0.29, "HISS": 0.47, "r²SCAN": 0.35, "RPBE": 0.9}}, "agreement_of_the_functionals": {"spread_of_the_barrier": "0.29 eV, or 15% of HSE06's barrier", "all_give_the_reaction_energy_one_sign": true}, "paths": {"HSE06": {"distance_along_it_angstrom": [0.0, 4.01, 6.28, 8.79, 11.85, 15.02, 18.26], "uncorrected_energy_eV": [0.0, 0.29, 0.71, 0.83, 1.97, 0.63, 0.28], "lengths_angstrom": {"Hf87–H199": [2.68, 2.68, 2.81, 2.87, 2.82, 2.58, 2.37], "O109–H199": [0.96, 0.97, 1.98, 1.85, 1.1, 2.13, 2.69], "O109–H200": [4.91, 2.87, 1.94, 0.97, 0.97, 0.96, 0.96], "H199–H201": [4.18, 2.74, 2.52, 2.4, 1.18, 0.75, 0.75], "H200–H201": [0.75, 0.75, 0.75, 2.3, 2.6, 2.74, 2.69]}}, "r²SCAN": {"distance_along_it_angstrom": [0.0, 4.37, 7.74, 10.83, 13.33, 16.71, 20.46], "uncorrected_energy_eV": [0.0, 0.3, 1.25, 1.41, 1.96, 0.66, 0.3], "lengths_angstrom": {"Hf52–O143": [2.83, 2.61, 2.73, 2.8, 2.79, 2.74, 2.53], "Hf66–H200": [2.45, 3.66, 5.27, 5.37, 5.55, 5.74, 5.16], "Hf87–H199": [2.71, 2.73, 2.82, 2.73, 2.83, 2.5, 2.4], "O109–H199": [0.97, 0.97, 1.64, 1.29, 1.09, 2.09, 2.79], "O109–H200": [4.91, 2.68, 0.97, 0.98, 0.97, 0.96, 0.97], "H199–H201": [4.17, 2.62, 3.01, 2.29, 1.2, 0.75, 0.75], "H200–H201": [0.75, 0.75, 1.85, 2.12, 2.62, 2.74, 2.82]}}}, "hydrogen's_vibrations_in_r²SCAN": {"moving_atoms_with_all_others_held": ["H199", "H200", "H201"], "harmonic_modes_per_cm": {"start": [297, 373, 408, 575, 594, 775, 860, 3592, 4242], "top": ["616i", 480, 590, 667, 775, 1116, 1434, 1761, 3561], "end": [225, 352, 489, 580, 682, 847, 858, 3593, 4195]}, "zero_point_energy_to_add_eV": {"barrier": {"H": -0.083, "D": -0.058}, "reverse_barrier": {"H": -0.089, "D": -0.063}, "reaction_energy": {"H": 0.006, "D": 0.005}}}, "rates": {"about": "Estimates as (kT/h) exp(−barrier/kT), with any zero-point term above, and with no entropy or tunnelling. They are for atoms that already lie as at that end, so the supply of a reactant isn't in them. A barrier under 0.15 eV has none, nor has a path with no top between its ends, or an end that is held or that lies over a dip. The isotope ratio is from the harmonic partition functions of the modes above. An error of 0.1 eV is a factor of 18 at 125 °C, and of 6 at 400 °C.", "forward at 125 °C": {"log10_per_second": {"HSE06": -10.3, "HISS": -13.0, "r²SCAN": -10.2, "RPBE": -9.3}, "spread_in_decades": 3.7, "rate_over_that_with_D_for_every_moving_H": 3.1}, "forward at 400 °C": {"log10_per_second": {"HSE06": -0.6, "HISS": -2.2, "r²SCAN": -0.5, "RPBE": 0.0}, "spread_in_decades": 2.2, "rate_over_that_with_D_for_every_moving_H": 2.4}, "reverse at 125 °C": {"log10_per_second": {"HSE06": -6.7, "HISS": -9.4, "r²SCAN": -6.3, "RPBE": -5.2}, "spread_in_decades": 4.2, "rate_over_that_with_D_for_every_moving_H": 3.3}, "reverse at 400 °C": {"log10_per_second": {"HSE06": 1.5, "HISS": 0.0, "r²SCAN": 1.8, "RPBE": 2.4}, "spread_in_decades": 2.4, "rate_over_that_with_D_for_every_moving_H": 2.4}}, "electrons_in_HSE06": {"gap of monolayer MoS₂, eV": 2.12, "start": {"iao_charges": {"H199": 0.38, "H200": 0.04, "H201": 0.0, "O109": -0.78}}, "top": {"iao_charges": {"H199": 0.28, "H200": 0.4, "H201": -0.24, "O109": -0.68}, "localised orbitals over the valence edge of monolayer MoS₂": [{"eV": 1.11, "spin": "both", "filling": 1.0, "largest_shares": {"H201": 0.21, "Mo20": 0.17, "S8": 0.1, "H199": 0.06}}]}, "end": {"iao_charges": {"H199": 0.03, "H200": 0.38, "H201": 0.01, "O109": -0.78}}}, "ends_in_HSE06": {"start": [{"atom": "H199", "bonds_angstrom": {"O109": 0.965}}, {"atom": "H200", "bonds_angstrom": {"H201": 0.75}}, {"atom": "H201", "bonds_angstrom": {"H200": 0.75}}, {"atom": "O109", "bonds_angstrom": {"H199": 0.965, "Hf49": 2.175, "Hf87": 2.186}, "bond_angles_degrees": [95.6, 110.8, 111.9]}], "end": [{"atom": "H199", "bonds_angstrom": {"H201": 0.753, "Hf87": 2.369}, "bond_angles_degrees": [84.3]}, {"atom": "H200", "bonds_angstrom": {"O109": 0.963}}, {"atom": "H201", "bonds_angstrom": {"H199": 0.753}}, {"atom": "O109", "bonds_angstrom": {"H200": 0.963, "Hf49": 2.158, "Hf87": 2.206}, "bond_angles_degrees": [96.1, 112.4, 112.9]}]}, "near_atoms_in_HSE06_angstrom": {"start": {"H201": [-3.12, -0.26, -0.93], "H199": [1.01, -0.58, -1.48], "S8": [-0.38, 1.46, 1.22], "O109": [0.83, -1.45, -1.84], "S40": [1.21, -1.28, 1.23], "S28": [-1.92, -1.28, 1.23], "H200": [-3.87, -0.25, -1.02], "O114": [0.99, 1.66, -2.05], "O154": [-1.46, 0.61, -2.7], "S19": [2.8, 1.46, 1.2], "Hf87": [-0.92, -1.4, -3.16], "S3": [-3.53, 1.48, 1.24], "Hf62": [2.94, 1.64, -2.46], "O181": [-1.76, -2.99, -2.19], "O131": [3.26, -0.38, -2.8], "O115": [0.9, -0.6, -4.31], "Hf49": [2.24, -1.99, -3.4], "O152": [0.42, -3.09, -3.62], "H195": [1.01, -4.03, -0.92], "O135": [-3.16, -1.24, -3.39], "O189": [4.22, -2.38, -1.69], "Hf66": [-3.53, 0.8, -3.26], "O101": [0.85, -4.81, -1.45], "S16": [-5.11, -1.28, 1.19], "O149": [-4.27, 2.29, -1.98], "O146": [-5.44, 0.21, -2.59], "O136": [-5.85, -2.44, -2.05]}, "top, those over 0.1 Å from the start": {"H201": [0.0, 0.0, 0.0], "H199": [0.4, -0.69, -0.87], "S8": [-0.15, 1.39, 1.16], "O109": [0.58, -1.43, -1.65], "S40": [1.43, -1.3, 1.25], "S28": [-1.71, -1.3, 1.21], "H200": [0.41, -2.27, -1.2], "O114": [0.84, 1.79, -2.06], "O154": [-1.61, 0.67, -2.72], "S19": [2.99, 1.45, 1.18], "Hf87": [-1.06, -1.31, -3.2], "S3": [-3.31, 1.45, 1.19], "Hf62": [2.78, 1.65, -2.44], "O131": [3.14, -0.35, -2.8], "O115": [0.78, -0.5, -4.2], "Hf49": [2.26, -1.99, -3.53], "O152": [0.39, -2.98, -3.62], "H195": [0.78, -4.63, -0.54], "O135": [-3.28, -1.18, -3.36], "O189": [4.0, -2.37, -1.73], "Hf66": [-3.68, 0.86, -3.27], "O101": [0.73, -4.78, -1.49], "S16": [-4.88, -1.31, 1.16], "O149": [-4.41, 2.35, -1.98], "O146": [-5.56, 0.26, -2.58], "O136": [-6.04, -2.38, -2.09]}, "end, those over 0.1 Å from the start": {"H201": [-1.5, -0.93, -0.82], "H199": [-1.43, -0.22, -1.07], "S8": [-0.45, 1.12, 1.26], "O109": [0.89, -1.34, -1.84], "S40": [1.13, -1.63, 1.28], "S28": [-2.03, -1.65, 1.31], "H200": [1.08, -0.5, -1.43], "O114": [0.98, 1.82, -2.07], "O154": [-1.44, 0.81, -2.84], "S19": [2.72, 1.12, 1.22], "Hf87": [-0.9, -1.25, -3.14], "S3": [-3.6, 1.11, 1.25], "Hf62": [2.93, 1.79, -2.48], "O181": [-1.75, -2.87, -2.21], "O131": [3.28, -0.23, -2.82], "O115": [0.91, -0.46, -4.32], "Hf49": [2.28, -1.85, -3.41], "O152": [0.44, -2.94, -3.63], "H195": [1.02, -3.85, -0.98], "O135": [-3.15, -1.08, -3.34], "O189": [4.19, -2.23, -1.73], "Hf66": [-3.53, 0.96, -3.31], "O101": [0.85, -4.66, -1.46], "S16": [-5.17, -1.62, 1.24], "O149": [-4.24, 2.43, -1.99], "O146": [-5.42, 0.36, -2.59], "O136": [-5.88, -2.3, -2.06]}}, "other_routes_in_r²SCAN": ["Its start relaxed to quite another structure."], "run_times": ["r²SCAN relaxation in our DFT code (198 atoms): 98 s on 16 vCPUs (AMD EPYC).", "r²SCAN single point with a search for lower states in our DFT code, 4 runs (198 to 200 atoms): 454 to 1,988 s each on 16 vCPUs (AMD EPYC, Intel Xeon).", "sketches of the reaction's routes from a model of springs: 4 s on 2 vCPUs (AMD EPYC).", "searches for saddles and their ends with a learned potential, and not DFT (200 atoms): 78 s on one shared H100.", "r²SCAN single point in our DFT code, 2 runs (200 atoms): 55 to 81 s each on 16 vCPUs (AMD EPYC, Intel Xeon 6975P-C).", "r²SCAN relaxation of a reaction's end in our DFT code, 6 runs (200 atoms): 148 to 772 s each on 16 vCPUs (AMD EPYC, Intel Xeon).", "search of the reaction's routes with the learned potential PET-MAD (200 atoms): 468 s on 16 vCPUs (Intel Xeon).", "r²SCAN elastic band in our DFT code, 2 runs (200 atoms): 2,917 to 5,173 s each on 16 vCPUs (AMD EPYC, Intel Xeon).", "HSE06 relaxation in our DFT code (198 atoms): 648 s on 16 vCPUs (AMD EPYC).", "HSE06 single point with a search for lower states in our DFT code (198 atoms): 58 s on one H200.", "HSE06 relaxation of a reaction's end in our DFT code, 2 runs (200 atoms): 23 to 28 s each on one H100.", "HSE06 elastic band in our DFT code (200 atoms): 197 s on one H100.", "HSE06 single point with a search for lower states in our DFT code, 3 runs (200 atoms): 56 to 58 s each on one H100.", "HISS single point with a search for lower states in our DFT code, 4 runs (198 to 200 atoms): 81 to 92 s each on one H100.", "RPBE single point with a search for lower states in our DFT code, 4 runs (198 to 200 atoms): 127 to 240 s each on 16 vCPUs (AMD EPYC, Intel Xeon, Intel Xeon 6975P-C).", "r²SCAN displacements of hydrogen in our DFT code, 3 runs (200 atoms): 629 to 925 s each on 16 vCPUs (AMD EPYC, Intel Xeon 6975P-C)."]}